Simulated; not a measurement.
{"formula": "ZrTi2Pd4Sb4", "space_group": "Pm", "property": "Mössbauer parameters", "of": {"nucleus": "121Sb"}, "method": {"name": "r²SCAN", "program": "dft", "known_error": "In our tests its isomer shifts missed 16 measured ones by 0.5 mm/s on average, and its quadrupole couplings missed 83 measured ones of various elements, three of them Sb's, by 10% in the median."}, "notes": ["The parameters are for atoms at rest. Velocities are for the γ ray of 37.13 keV. The coupling is eQVzz, for the ground level's tabulated quadrupole moment Q of −543 mb (Stone, IAEA, INDC(NDS)-0833, 2021). A site's number counts its element's sites in the structure's order.", "The hyperfine field rests on the calculated magnetic order, leaves out its orbital and dipolar parts, and isn't given as a value. At Sb in Pd₂MnSb it was 15% too large (Phys. Rev. C 13, OSTI 7362589).", "The isomer shift is against InSb, from the density at the nucleus by a straight line that is fitted to the measured shifts of 16 sites. In our tests that line put InSb itself at +0.47 mm/s, and not at zero. How well it ranks similar crystals hasn't been tested.", "Spin–orbit coupling is left out, which can move the gradients at and beside Sb. In our tests it moved some heavy elements' by next to nothing, and Bi's in Bi₂Se₃ by over half.", "The gradients are those of the magnetic state, whose order, uneven filling of the orbitals or slight distortion can give a site a gradient or an asymmetry that the structure's symmetry forbids.", "Where the asymmetry is near 1, the signs and Vzz's axis say little."], "caution": "The crystal's structure or ground state is in some doubt; see the notes after the results.", "values": {"sites": {"Sb1": {"isomer_shift_mm_per_s": 1.56, "quadrupole_coupling_mm_per_s": -4.77, "Vzz_1e21_V_per_m2": 10.9, "asymmetry": 0.84, "Vzz_axis": "towards a neighbouring Pd", "contact_hyperfine_field_T": null}, "Sb2": {"isomer_shift_mm_per_s": 2.43, "quadrupole_coupling_mm_per_s": 3.23, "Vzz_1e21_V_per_m2": -7.36, "asymmetry": 0.95, "Vzz_axis": "at 44° to its shortest bond (to Pd)", "contact_hyperfine_field_T": null}, "Sb3": {"isomer_shift_mm_per_s": 1.78, "quadrupole_coupling_mm_per_s": 2.81, "Vzz_1e21_V_per_m2": -6.4, "asymmetry": 0.16, "Vzz_axis": "along b", "contact_hyperfine_field_T": null}, "Sb4": {"isomer_shift_mm_per_s": 0.89, "quadrupole_coupling_mm_per_s": 8.55, "Vzz_1e21_V_per_m2": -19.5, "asymmetry": 0.95, "Vzz_axis": "towards a neighbouring Ti", "contact_hyperfine_field_T": null}}, "mean_isomer_shift_mm_per_s": 1.66}, "structure": {"cell": {"a": 6.658, "b": 4.165, "c": 7.917, "beta": 90.47}, "sites": [["Zr", "1a", 0, 0, 0], ["Ti", "1b", 0.0835, 0.5, 0.4005], ["Ti", "1b", 0.5642, 0.5, 0.4959], ["Pd", "1a", 0.3869, 0, 0.2691], ["Pd", "1a", 0.9064, 0, 0.6403], ["Pd", "1b", 0.1589, 0.5, 0.7605], ["Pd", "1b", 0.6924, 0.5, 0.1357], ["Sb", "1a", 0.3123, 0, 0.5968], ["Sb", "1a", 0.7959, 0, 0.3256], ["Sb", "1b", 0.2927, 0.5, 0.0819], ["Sb", "1b", 0.745, 0.5, 0.8073]], "relaxed_in": "r²SCAN", "starting_structure": "a calculated one from the Open Quantum Materials Database"}, "ground_state": {"method": "r²SCAN", "program": "dft", "energy_above_hull_meV_per_atom": 85, "magnetic_order": "antiferromagnetic"}, "notes_on_the_results": {"notes": ["At Sb1 the calculation gives a contact hyperfine field of zero.", "At Sb2 the calculation gives a contact hyperfine field of zero.", "At Sb3 the calculation gives a contact hyperfine field of size 0.4 T.", "At Sb4 the calculation gives a contact hyperfine field of size 3.3 T.", "By Löwdin's projections, Sb1's valence shell holds 1.57 s and 3.68 p electrons, of which the p orbital along the axis of Vzz holds 1.17 electrons, and the two across it 1.25 each on average; Sb2's valence shell holds 1.52 s and 3.81 p electrons, of which the p orbital along the axis of Vzz holds 1.30 electrons, and the two across it 1.26 each on average; Sb4's valence shell holds 1.60 s and 3.60 p electrons, of which the p orbital along the axis of Vzz holds 1.30 electrons, and the two across it 1.15 each on average. These counts move charge from anions to cations, so they compare only between sites with like neighbours, and to about 0.03 electron. In our tests an imbalance of under 0.2 electron followed the gradient poorly. In a few test crystals an s electron was worth about −19 mm/s of shift, and a p electron +1.", "The remaining notes are on the crystal's structure and ground state.", "Only some starts reach its moments, and DFT often gives such a metal moments that the real one lacks, so this one's may not be real."]}, "run_times": {"this_property": ["r²SCAN single point with electric field gradients, 2 runs (22 atoms, spin-polarised): 3.3 min (192 k-points) and 5.8 min (420 k-points) on 16 vCPUs (AMD EPYC).", "r²SCAN single point (22 atoms, 192 k-points, spin-polarised): 3.5 min on 16 vCPUs (AMD EPYC).", "Together these used 3.3 vCPU-hours."]}}